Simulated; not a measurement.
{"formula": "Co3In2S2", "space_group": "R-3m", "property": "surface energy and work function", "of": {"face": "(0 0 0 1)", "termination": "half a plane of In, with S at 0.76 Å beneath it as cut"}, "method": {"name": "r²SCAN on a slab", "program": "dft", "known_error": "In our r²SCAN tests on four faces of Fe and Ni, work functions were 0.25 to 1.0 eV too low, and Fe's mean surface energy matched measurement; other magnets' are untested."}, "notes": ["The surface stress is rough: in our test on one face of a metal, it went from 0.8 to 1.9 N/m with the mesh and the thickness.", "The moments are sizes, for each element's outermost atoms, however deep those lie. Each is within a sphere whose radius is about 0.4 of its atom's shortest bond, so a change in that bond at the face changes the value by that alone.", "The cut leaves half of one plane on each side, and a face that ends in a whole plane can have very different values.", "The cut breaks 20.5 In–S (3.04 to 3.16 Å) and 12.3 Co–In (2.74 to 2.75 Å) bonds per nm², for the two new faces together.", "The slab is bare and stoichiometric. A learned potential (PET-OMat) chose its cut and starting positions, from which r²SCAN relaxed it. A reconstruction may have been missed, and no other thickness was tried.", "The remaining notes are on the crystal's structure and ground state.", "r²SCAN can give a metal moments that are too large, or that the real one lacks, and can choose the wrong order.", "r²SCAN puts the magnetic metals Cr, Fe and Co too low in energy beside many of their compounds, so this crystal's energy above the hull may be too high."], "caution": "Some of these results are doubtful; see the notes after them.", "values": {"surface_energy_J_per_m2": 0.79, "work_function_eV": 4.85, "tensile_surface_stress_averaged_over_directions_N_per_m": 0.7, "outer_atoms_move_out_from_slab_middle_A": {"In": 0.04}, "moment_within_spheres_of_topmost_atoms_μB": {"Co": {"least": 0.79, "greatest": 1.4}}, "their_moment_within_spheres_in_the_crystal_μB": {"Co": 0.9}}, "structure": {"cell": {"a": 5.302, "c": 13.696}, "sites": [["Co", "9d", 0.5, 0, 0.5], ["In", "3a", 0, 0, 0], ["In", "3b", 0, 0, 0.5], ["S", "6c", 0, 0, 0.2779]], "relaxed_in": "r²SCAN", "starting_structure": "a measured one from the Crystallography Open Database", "slab": {"atoms": 56, "thickness_A": 18.3, "surface_cell": {"a": 5.31, "b": 9.17, "gamma": 90.4}}}, "ground_state": {"method": "r²SCAN", "program": "dft", "energy_above_hull_meV_per_atom": 74, "magnetic_order": "antiferromagnetic"}, "notes_on_the_results": {"notes": ["Those differ slightly, which adds to the error of any difference between the runs, and can by itself fail a check.", "The slab was started in the crystal's magnetic order, and no other was tried, but the spins of some Co atoms near a face turned over.", "Another cut of this face gives 0.8 J/m², as the mean of its two sides.", "The remaining notes are on the crystal's structure and ground state.", "In its magnetic order, a distortion strains the crystal by up to 0.6% and shifts atoms by up to 0.03 Å, which is averaged out in the structure that is given.", "The ground state's bands, in r²SCAN, touch or overlap only slightly, and that functional can close a real gap."]}, "run_times": {"this_property": ["The learned potential PET-OMat, first guess at the structure, which DFT may not use (14 atoms): 10 s on 4 vCPUs (Intel Xeon).", "The learned potential PET-OMat, screening and relaxations of candidate slabs, 4 runs: from 67 s (at most 110 atoms, 1 face) to 4.3 min (at most 96 atoms, 11 faces) on 16 vCPUs, summing to 7.8 min.", "r²SCAN relaxation in a fixed cell, with its SCF unconverged (28 atoms, 49 k-points, spin-polarised, cell with vacuum): 9.3 min on 16 vCPUs (AMD EPYC).", "r²SCAN relaxation in a fixed cell (28 atoms, 49 k-points, spin-polarised, cell with vacuum, 6 steps): 29 min on 32 vCPUs (AMD EPYC).", "r²SCAN single point, 9 runs (spin-polarised): from 2.2 min (14 atoms, 990 k-points) to 10 min (28 atoms, 528 k-points) on 16 vCPUs, summing to 50 min.", "r²SCAN relaxation in a fixed cell, 4 runs (28 k-points, spin-polarised, cell with vacuum): from 4.0 min (42 atoms, 5 steps) to 7.0 min (56 atoms, 5 steps) on 16 vCPUs (AMD EPYC), summing to 21 min.", "Together these used 39 vCPU-hours.", "These runs were for 5 cuts of its faces together."]}}